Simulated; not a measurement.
{"formula": "CsGeCl3", "space_group": "R3m", "property": "relaxed structure and ground state", "method": {"name": "r²SCANh", "program": "dft", "in_general": "The crystal is relaxed with density functional theory in a plane-wave PAW code, using r²SCANh, a hybrid of r²SCAN with a tenth of exact exchange, with spin. DFT starts from a learned potential's guess (PET-MAD or PET-OMat) where that lies near the starting structure, and from the starting structure too where the guess goes far. A few collinear magnetic orders are tried wherever a moment survives, and the relaxation keeps the starting symmetry unless such an order lowers it. All this is at 0 K, for perfectly ordered crystals, without zero-point energy, spin–orbit coupling, a Hubbard U or long-range dispersion forces. Here r²SCAN relaxes each crystal first and searches its magnetic orders. r²SCANh then relaxes it again on a coarser k-mesh, and its energy is corrected to the usual mesh by the change that r²SCAN shows between the two. That leaves an error of about 2 meV per atom in an insulator, and up to 20 in a metal. Where both functionals give a crystal no moments and a gap of over 0.15 eV, and r²SCAN shows that the coarser mesh displaces its structure, that is corrected in the same way."}, "values": {"volume_Å3_per_atom": 32.74, "density_g_per_cm3": 3.16, "formation_energy_eV_per_atom": -1.533, "band_gap_eV": 3.01, "least_direct_gap_eV": 3.01, "magnetic_order": "none"}, "structure": {"cell": {"a": 7.723, "c": 9.508}, "sites": [["Cs", "3a", 0, 0, 0], ["Ge", "3a", 0, 0, 0.4838], ["Cl", "9b", 0.1494, 0.8506, 0.3516]], "relaxed_in": "r²SCANh", "starting_structure": "a calculated one from the Materials Project", "before_relaxation": {"space_group": "R3m", "cell": {"a": 7.694, "c": 9.535}, "sites": [["Cs", "3a", 0, 0, 0], ["Ge", "3a", 0, 0, 0.4829], ["Cl", "9b", 0.1506, 0.8494, 0.351]]}}, "notes_on_the_results": {"notes": ["Relaxed CsGeCl₃: space group R3m, 5 atoms in the primitive cell, 32.74 Å³ per atom, 3.16 g/cm³", "Neighbours: Cs has 12 Cl (6 at 3.87, 3 at 3.88 and 3 at 3.89 Å) [CsCl₁₂ cuboctahedron]. Ge has 6 Cl (3 at 2.36 and 3 at 3.12 Å) [GeCl₃ trigonal pyramid]. Cl has 2 Ge at 2.36 and 3.12 Å (174° apart) and 4 Cs (2 at 3.87, 1 at 3.88 and 1 at 3.89 Å).", "Formation energy: −1.533 eV per atom, from bcc Cs (space group Im-3m), Ge (space group Fd-3m) and Cl₂ molecules.", "Magnetism: no moments.", "r²SCAN had relaxed the crystal to 32.40 Å³ per atom.", "Band gap (r²SCANh): 3.01 eV, direct, at the zone-boundary point k = (0, 0, 1.5). On this structure r²SCAN's gap is 2.49 eV, and direct. Here k is in the reciprocal axes of the conventional cell."]}, "run_times": {"this_calculation": ["r²SCAN single point, 4 runs (5 atoms): from 3 s (32 k-points) to 6 s (256 k-points) on 4 vCPUs (AMD EPYC), summing to 20 s.", "r²SCAN relaxation (5 atoms, 54 k-points, 3 steps): 5 s on 4 vCPUs (AMD EPYC).", "r²SCANh relaxation (5 atoms, 32 k-points, 4 steps): 23 s on 16 vCPUs (Intel Xeon).", "r²SCAN single point with band energies, 2 runs (5 atoms, 54 k-points): 4 s (bands at 17 k-points) and 7 s (bands at 69 k-points) on 4 vCPUs (AMD EPYC).", "r²SCANh single point (5 atoms, 54 k-points): 6 s on 16 vCPUs (AMD EPYC).", "Together these used 10 vCPU-minutes."]}}